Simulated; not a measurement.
{"formula": "SbAs2P", "space_group": "P4mm", "property": "Bader charges", "method": {"name": "r²SCAN, with Bader's analysis of the density", "program": "our DFT code", "known_error": "In our tests on over 100 crystals, our DFT code's and VASP's mean charges of an element differed by 0.01 e in the median, and by about 0.3 e at most, in perchlorates, where our DFT code's match a calculation with all the electrons."}, "notes": ["Sites are numbered by element in the order of the structure's list, and are given only where an element's atoms differ by 0.05 e or more.", "A Bader charge is not an oxidation state: in a salt it's usually smaller, and in an alloy it also counts how the atoms share the space.", "Our own script averages the atoms' charges, and gives any maximum of the density on a bond between two like atoms of a non-metal or metalloid to those atoms.", "Electrons between the atoms, as in an electride, count as an atom's unless the density has a maximum there.", "The values leave out spin–orbit coupling."], "values": {"mean_charges_e": {"Sb": 0.62, "As": -0.05, "P": -0.51}, "charges_of_unlike_sites_e": {"As1": -0.2, "As2": 0.09}, "mean_basin_volumes_Å3": {"Sb": 23.2, "As": 21.8, "P": 21.7}}, "structure": {"cell": {"a": 3.928, "c": 5.739}, "sites": [["Sb", "1a", 0, 0, 0], ["As", "1a", 0, 0, 0.4613], ["As", "1b", 0.5, 0.5, 0.5196], ["P", "1b", 0.5, 0.5, 0.9273]], "relaxed_in": "r²SCAN", "starting_structure": "a calculated one from the Alexandria database"}, "ground_state": {"method": "r²SCAN", "program": "our DFT code", "energy_above_hull_meV_per_atom": 119, "magnetic_order": "none"}, "run_times": {"this_property": ["Our DFT code, r²SCAN single point with Bader charges (4 atoms, 2,304 k-points): 18 s on 4 vCPUs (Intel Xeon)."]}}